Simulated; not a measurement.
{"formula": "IrZn7", "space_group": "Fm-3m", "property": "relaxed structure and formation energy", "method": {"name": "r²SCAN", "program": "dft", "known_error": "On alloys and other crystals with few anions or none in our tests, it missed measured formation enthalpies by 0.05 eV per atom and volumes by 1.5% on average. Its competing phases and elements may have used any of our builds. Put on one zero, their energies agreed within 0.13 meV per atom in nine of ten, but about one magnetic run in fifty ended in another state."}, "notes": ["A learned potential took the relaxation's first steps, and DFT finished it. No distortion of lower symmetry was looked for, except any that an order of spins or orbitals brings, so the crystal may be unstable against one.", "The values with spin–orbit coupling rest on a further run, with no atom moved. All the others leave it out.", "The hull is built from a list of measured and predicted phases of these elements, in the same method. Most of those were relaxed by a learned potential and then loosely by DFT, which in a few left the potential's cell as it was.", "In our tests the cohesive energies of 22 transition metals missed by 0.4 eV per atom on average, and a compound carries its elements' errors in proportion.", "The states at the Fermi level are averaged over about 0.1 eV.", "A label such as Zn1 counts that element's sites, in the structure's order.", "The formation energy is relative to fcc Ir and hcp Zn.", "Our list of phases has no other structure of this formula, so none was compared."], "structure": {"cell": {"a": 7.607}, "sites": [["Ir", "4a", 0, 0, 0], ["Zn", "4b", 0.5, 0.5, 0.5], ["Zn", "24d", 0, 0.25, 0.25]], "relaxed_in": "r²SCAN", "before_relaxation": {"source": "a calculated one from the Alexandria database", "space_group": "Fm-3m", "cell": {"a": 7.72}, "sites": [["Ir", "4a", 0, 0, 0], ["Zn", "4b", 0.5, 0.5, 0.5], ["Zn", "24d", 0, 0.25, 0.25]]}}, "values": {"formation_energy_eV_per_atom": -0.117, "energy_above_hull_meV_per_atom": 74, "cohesive_energy_eV_per_atom": 2.29, "band_gap_eV": 0.0, "states_at_fermi_level_per_eV_per_atom": 0.37, "unenhanced_sommerfeld_coefficient_mJ_per_K2_per_mol_of_atoms": 0.88, "density_g_per_cm3": 9.8, "volume_Å3_per_atom": 13.76, "magnetic_order": "none", "formation_energy_with_spin_orbit_eV_per_atom": -0.112, "band_gap_with_spin_orbit_eV": 0.0, "states_at_fermi_level_with_spin_orbit_per_eV_per_atom": 0.32, "dimensions_of_bonding": 3, "is_polar": false, "nearest_neighbours_Å": {"Ir–Zn": 2.69, "Zn–Zn": 2.69}, "neighbours": {"Ir": "12 Zn at 2.69 Å [cuboctahedron]", "Zn1": "12 Zn at 2.69 Å [cuboctahedron]", "Zn2": "2 Ir at 2.69 Å and 10 Zn at 2.69 Å [cuboctahedron]"}, "lowest_mixture_of_other_formulas": [{"formula": "Ir3Zn22", "space_group": "C2/m", "share_of_atoms": 0.852, "formation_energy_eV_per_atom": -0.185, "structure_is_by_analogy": true}, {"formula": "Ir2Zn11", "space_group": "I-43m", "share_of_atoms": 0.148, "formation_energy_eV_per_atom": -0.225, "structure_is_from": "the Materials Project"}], "energy_above_that_mixture_meV_per_atom": 74}, "notes_on_the_results": {"notes": ["No lower state came from starting with parallel or opposed spins."]}, "run_times": {"relaxation_and_ground_state": ["The learned potential PET-MAD, first guess at the structure, which DFT may not use (8 atoms): 12 s on 4 vCPUs (AMD EPYC).", "r²SCAN single point, 9 runs: from 5 s (8 atoms, 5×5×5 k-mesh, spin-polarised) to 20 s (16 atoms, 216 k-points, spin-polarised, light settings) on 4 vCPUs (AMD EPYC), summing to 72 s.", "r²SCAN single point (16 atoms, 256 k-points, spin-polarised, light settings): 9 s on 16 vCPUs (AMD EPYC).", "r²SCAN relaxation (8 atoms, 7×7×7 k-mesh, 5 steps): 9 s on 4 vCPUs (AMD EPYC).", "r²SCAN single point with band energies (8 atoms, 432 k-points, bands at 72 k-points): 10 s on 4 vCPUs (AMD EPYC).", "r²SCAN single point with density of states (8 atoms, 6×6×6 k-mesh, 12×12×12 k-mesh for the density of states): 11 s on 4 vCPUs (AMD EPYC).", "r²SCAN+SOC single point with density of states (8 atoms, 6×6×6 k-mesh, 12×12×12 k-mesh for the density of states): 7 s on 16 vCPUs (AMD EPYC).", "Together these used 12 vCPU-minutes."]}}